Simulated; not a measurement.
{"material": "Au₅Sn with Co on 4 of 20 Au sites and Bi on 1 of 4 Sn sites", "family": "alloyed compounds of solder joints and wire bonds", "design": {"compound": "Au5Sn", "pad_additive": "Co", "pad_percent": 20, "solder_additive": "Bi", "solder_percent": 10}, "method": "r²SCAN with PAW at 550 eV and 0.25 eV of Methfessel–Paxton smearing, on a k-mesh that stands for a block about 54 Å wide (80 Å for cells of up to eight atoms). The cell and atoms are relaxed within their starting symmetry, from a measured structure or a listed one that a learned potential may have relaxed. Additives sit where the learned potential PET-MAD, by relaxing candidates, finds them lowest. The elements and rivals were relaxed beforehand in the same way. Where a crystal has no moments and its bands overlap by under 0.4 eV, its gap is given too, in r²SCAN and HSE06, without spin–orbit coupling.", "check_against_measurements": {"summary": "For plain compounds the change of volume passed its check against diffraction, where differences between two missed by 1.6 percentage points (root mean square, 106 crystals), or 2.1 for those of Fe and Co (19). So did an additive's effect on it in alloys without Fe or Co, missing by 0.8 in 10 series. The heat was compared with calorimetry on 52 crystals, and on 11 additions, whose effects it missed by 3.7 kJ for each mole of atoms, against a bar of 2.5, and the energy above rivals is unchecked.", "properties": {"change of volume": {"bar": "missed, with an error in an additive's effect of 1.01 percentage points in alloys with Fe or Co, the only ones that missed, against a bar of 1 and 1.7 for predicting no change", "least_change_taken_as_resolved": "2.2 percentage points"}, "heat of reaction": {"bar": "missed, with an error in a change of 11 kJ for each mole of atoms, against a bar of 8 and 27 for predicting no change", "least_change_taken_as_resolved": "11.1 kJ/mol of atoms"}}}, "no_result": "The crystal did not come to rest.", "run_times": ["search of arrangements with the learned potential PET-MAD (24 atoms): 97 s on 16 vCPUs (AMD EPYC).", "r²SCAN relaxation of the cell (24 atoms): 6,375 s on 16 vCPUs (Intel Xeon).", "r²SCAN relaxation of the cell, 2 runs (24 atoms): 6,494 to 7,125 s each on 60 vCPUs (Intel Xeon)."]}